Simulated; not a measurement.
{"material": "amorphous Ge₂₁P₉Se₇₀", "family": "selector and phase-change alloys", "design": {"base": "Se", "second": "Ge", "second_percent": 21, "third": "P", "third_percent": 9, "fourth": null, "fourth_percent": 0}, "nominal_atomic_percent": {"Ge": 21.0, "P": 9.0, "Se": 70.0}, "method": "One cell of this glass, which learned potentials quenched from the melt and DFT then relaxed. One cell's values scatter about the glass's. The melts were cooled under a load, which was chosen to bring six trial glasses near their measured densities. So fast a quench leaves more disorder than a real glass has, and the composition may really crystallise or unmix. VASP then calculated the cells in r²SCAN+rVV10 at one k-point, without spin. A learned potential proposes how the ions follow a strain or a field, and directions in which it slides are pinned. That can leave one cell's modulus a fifth too high. The moduli are Voigt's averages, an upper bound. Neighbours are counted within 0.4 Å of the sum of their covalent radii but not across four-membered rings, and their means are over the atoms. The mean bond length averages each kind of bond's median. The formation energy is from the elements' crystals and molecules, with no correction. The electrons' responses are plain r²SCAN's. The spectrum is of independent electrons on a finer mesh, with the empty bands raised by HSE06's shift. Tauc's line is fitted where α is 100,000 to 400,000 per cm. The index is at 1550 nm, from that spectrum alone. The index leaves out the defects' absorption, below the Tauc gap or under 0.25 eV in r²SCAN. A nearly gapless cell's index can be a fifth from the others'.", "check_against_measurements": {"summary": "Against measurements on chalcogenide films and glasses, this method's mean error, and its root-mean-square error in a change, were: density 3% low and 4% (32 cases, and 1 with no value); Young's modulus 14% low and 20% (32 cases); index 7% high and 11% (18 cases); dielectric constant κ 4% high and 24% (8 cases, and 2 with no value); Tauc gap 22% low and 29% (27 cases). Over amorphous materials of all sorts, they were 1% high and 2% for 50 bond lengths, and 1% high and 13% for 53 coordination numbers. Between like materials the Tauc gap did no better than predicting no change. There were too few cases to judge dielectric constant κ. No formation energy or thermal conductivity was compared.", "properties": {"density": {"bar": "met", "least_change_taken_as_resolved": "10%"}, "Young's modulus": {"bar": "missed, with an error in a change of 20%, against a bar of 13% and 44% for predicting no change", "least_change_taken_as_resolved": "22%"}, "refractive index": {"bar": "missed, with an error in a change of 11%, against a bar of 3.5% and 22% for predicting no change", "least_change_taken_as_resolved": "13%"}, "mean bond length": {"bar": "missed, with an error in a change of 2.7% among films, against a bar of 2% and 22% for predicting no change", "least_change_taken_as_resolved": "4%"}, "mean coordination number": {"bar": "missed, with an error in a change of 13% (15% among films), against a bar of 10% and 69% for predicting no change", "least_change_taken_as_resolved": "17%"}}, "failed": {"Tauc gap, between like materials": "an error in a change of 29%, against a bar of 9% and 24% for predicting no change"}}, "atoms_in_the_cell": {"Ge": 21, "P": 8, "Se": 69}, "density_g_per_cm3": 3.939, "youngs_modulus_gpa": 13.182, "mean_coordination": 2.51, "mean_bond_length_angstrom": 2.357, "formation_energy_ev_per_atom": -0.124, "bulk_modulus_gpa": 10.726, "shear_modulus_gpa": 5.089, "failures": [], "structure_from_the_learned_potential": {"cubic_cell_side_angstrom": 14.502, "positions_angstrom": {"Ge": [[5.029, 12.983, 0.728], [6.102, 11.294, 3.375], [1.964, 10.214, 10.392], [8.615, 13.693, 10.594], [5.418, 3.677, 5.833], [14.08, 12.87, 9.55], [1.688, 2.09, 12.329], [12.231, 5.323, 6.81], [4.59, 1.731, 14.306], [8.495, 5.684, 6.959], [2.848, 13.759, 10.532], [6.643, 3.805, 2.412], [8.584, 6.092, 3.101], [13.907, 3.902, 11.453], [0.044, 6.039, 8.715], [10.726, 5.035, 12.357], [11.541, 0.055, 4.76], [12.128, 12.256, 1.009], [9.58, 11.952, 3.885], [13.0, 2.702, 4.511], [1.236, 4.806, 3.384]], "P": [[11.096, 5.304, 0.965], [11.669, 13.296, 12.137], [11.029, 7.944, 10.813], [1.603, 6.155, 0.589], [2.608, 5.142, 6.521], [5.858, 14.139, 8.728], [9.481, 10.407, 9.934], [12.849, 12.514, 4.437]], "Se": [[7.242, 12.017, 11.649], [10.008, 12.381, 9.081], [12.79, 0.077, 10.595], [10.452, 9.936, 11.889], [14.472, 12.121, 5.914], [4.893, 10.72, 0.039], [4.031, 11.46, 4.559], [2.379, 6.279, 8.506], [9.962, 7.234, 1.543], [7.235, 7.293, 8.22], [10.367, 4.877, 8.178], [2.772, 7.975, 1.474], [10.519, 8.867, 8.7], [2.414, 8.285, 11.757], [9.825, 0.149, 12.38], [0.832, 2.605, 4.153], [12.002, 4.862, 4.495], [9.827, 12.631, 1.602], [6.611, 13.42, 2.44], [2.958, 4.657, 1.739], [1.316, 6.397, 5.114], [5.501, 6.02, 9.161], [1.501, 13.811, 8.579], [11.85, 1.402, 2.868], [13.14, 7.466, 7.39], [3.762, 3.196, 12.674], [0.368, 10.398, 14.461], [4.586, 0.832, 10.184], [2.874, 1.275, 1.419], [0.962, 2.698, 10.154], [9.274, 6.58, 11.269], [4.698, 11.176, 6.796], [5.128, 0.358, 6.692], [9.638, 4.057, 14.198], [12.738, 14.022, 14.038], [13.942, 3.962, 7.731], [14.171, 6.237, 11.051], [5.432, 14.243, 13.305], [12.291, 6.24, 13.701], [9.39, 13.849, 5.302], [2.827, 13.402, 1.48], [14.37, 11.092, 11.138], [11.655, 3.358, 10.957], [4.769, 8.464, 11.932], [1.235, 9.601, 2.024], [1.563, 9.821, 8.091], [6.709, 2.638, 0.364], [3.825, 11.616, 10.843], [7.746, 0.89, 9.207], [12.521, 1.347, 6.442], [7.239, 10.291, 10.03], [11.533, 10.703, 4.512], [1.708, 14.243, 12.547], [12.568, 10.051, 0.213], [3.855, 2.331, 7.023], [0.012, 3.164, 13.619], [12.87, 11.925, 7.687], [8.93, 3.751, 3.093], [14.255, 5.934, 1.94], [7.611, 3.503, 6.693], [6.3, 6.157, 2.446], [9.193, 7.106, 5.17], [3.741, 9.16, 7.48], [13.986, 12.7, 2.565], [7.892, 10.53, 4.725], [6.339, 9.726, 1.626], [5.579, 6.314, 11.477], [4.651, 5.909, 5.863], [5.168, 2.58, 3.754]]}}, "structure_relaxed_by_dft": {"cubic_cell_side_angstrom": 14.493, "positions_angstrom": {"Ge": [[5.329, 13.5, 1.247], [6.618, 10.821, 3.11], [1.749, 10.073, 10.182], [8.432, 13.383, 10.137], [5.296, 3.63, 5.988], [13.803, 12.524, 9.146], [1.878, 2.023, 12.31], [12.08, 5.217, 7.018], [4.809, 2.331, 14.324], [8.476, 5.569, 7.255], [2.642, 13.556, 10.478], [6.483, 4.266, 2.623], [8.755, 6.12, 3.519], [13.955, 3.786, 11.574], [14.426, 5.967, 8.841], [10.792, 4.66, 12.704], [11.965, 14.242, 4.762], [12.185, 12.518, 0.613], [10.164, 11.666, 3.618], [12.993, 2.659, 4.58], [1.03, 5.196, 3.461]], "P": [[11.122, 4.965, 1.318], [11.466, 13.331, 11.795], [10.765, 7.881, 11.421], [1.317, 6.819, 0.801], [2.396, 5.159, 6.655], [5.437, 13.684, 8.375], [9.151, 10.126, 10.035], [13.53, 12.52, 4.046]], "Se": [[6.953, 11.931, 11.366], [10.055, 11.922, 9.085], [12.65, 14.39, 10.18], [9.539, 9.738, 12.193], [0.909, 12.401, 4.97], [4.788, 11.41, 0.239], [4.619, 10.001, 4.094], [2.266, 6.266, 8.669], [10.108, 7.004, 1.787], [7.13, 7.267, 8.255], [10.293, 4.654, 8.468], [2.595, 8.489, 1.667], [10.494, 8.559, 9.189], [2.149, 8.092, 11.548], [9.535, 0.131, 11.815], [0.78, 2.899, 3.948], [11.875, 4.763, 4.701], [9.98, 12.711, 1.486], [6.733, 13.197, 3.152], [2.718, 5.242, 1.761], [1.287, 6.62, 5.32], [5.443, 6.116, 9.438], [1.351, 13.659, 8.523], [11.77, 1.378, 3.011], [12.998, 7.373, 7.536], [4.036, 3.01, 12.198], [0.454, 10.693, 14.018], [4.581, 0.403, 10.083], [2.924, 1.879, 1.233], [0.967, 2.604, 10.189], [9.253, 6.228, 11.73], [4.856, 10.928, 6.304], [4.535, 0.109, 6.475], [9.679, 3.694, 0.052], [12.406, 14.34, 13.604], [13.836, 3.878, 7.886], [13.821, 6.15, 11.13], [6.419, 0.594, 14.359], [12.385, 5.802, 14.049], [9.866, 13.307, 5.3], [3.09, 14.073, 1.731], [14.13, 10.862, 10.883], [11.732, 2.995, 11.298], [4.395, 8.534, 12.153], [1.181, 10.376, 1.761], [1.628, 9.855, 7.808], [5.915, 4.37, 0.325], [3.566, 11.412, 10.892], [7.469, 0.255, 8.444], [12.913, 1.132, 6.427], [6.879, 10.212, 9.772], [12.277, 10.602, 3.911], [1.849, 14.177, 12.635], [12.644, 10.342, 14.231], [3.683, 2.217, 7.045], [0.379, 3.24, 13.697], [12.743, 11.635, 7.365], [8.738, 3.755, 3.271], [14.003, 6.565, 2.275], [7.502, 3.453, 6.856], [6.449, 6.568, 3.25], [9.503, 6.99, 5.617], [3.905, 9.2, 7.538], [14.062, 13.145, 1.955], [8.586, 9.954, 4.12], [6.666, 10.135, 0.842], [5.545, 6.546, 11.74], [4.526, 5.849, 6.206], [4.996, 2.841, 3.757]]}}, "run_times": ["melt and quench on a learned NEP in LAMMPS, and an anneal on PET-MAD-S 1.6, 6 runs (98 to 102 atoms): 1,120 to 1,250 s each on 4 vCPUs (AMD EPYC).", "r²SCAN+rVV10 relaxation in VASP, 6 runs (98 to 102 atoms): 399 to 2,463 s each on 16 vCPUs (AMD EPYC, Intel Xeon).", "r²SCAN response to a field in VASP, 4 runs (98 to 102 atoms): 1,051 to 2,806 s each on 16 vCPUs (AMD EPYC, Intel Xeon).", "r²SCAN+rVV10 force constants in VASP, 4 runs (98 to 102 atoms): 510 to 868 s each on 16 vCPUs (AMD EPYC, Intel Xeon).", "r²SCAN+rVV10 elastic constants in VASP, 6 runs (98 to 102 atoms): 704 to 1,422 s each on 16 vCPUs (AMD EPYC, Intel Xeon).", "HSE06 levels in VASP, 4 runs (98 to 102 atoms): 136 to 233 s each on 16 vCPUs (AMD EPYC, Intel Xeon).", "r²SCAN optical spectrum in VASP, 4 runs (98 to 102 atoms): 357 to 824 s each on 16 vCPUs (AMD EPYC, Intel Xeon)."]}